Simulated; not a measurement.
{"formula": "SrPtP2", "space_group": "Cmcm", "property": "plasma frequency and Fermi velocity", "method": {"name": "r²SCAN", "program": "The DFT code and BoltzTraP2 26.3.1", "known_error": "In our tests on 28 metals, its plasma frequencies missed the measured ones by 13% in the median and were mostly too high, most of all in the magnets Fe and FeSn, at 1.7 and 2.6 times the measured."}, "notes": ["BoltzTraP2 interpolated the bands from 4212 irreducible k-points. The sums over the Fermi surface are at 300 K, without spin–orbit coupling. The plasma frequency is Drude's, unscreened. All electrons are taken to have one mean free path λ, which isn't calculated. Correlations that make electrons heavier are left out."], "values": {"plasma_frequency_eV": 2.21, "rms_fermi_velocity_1e5_m_per_s": 4.24, "resistivity_times_mean_free_path_1e-16_ohm_m2": 48.0, "lowest_plasma_frequency_eV": 1.75, "highest_plasma_frequency_eV": 2.46, "resistivity_times_mean_free_path_along_best_axis_1e-16_ohm_m2": 42.8, "resistivity_times_mean_free_path_along_worst_axis_1e-16_ohm_m2": 60.9}, "structure": {"cell": {"a": 3.849, "b": 11.883, "c": 7.279}, "sites": [["Sr", "4c", 0, 0.1683, 0.25], ["Pt", "4c", 0, 0.9027, 0.25], ["P", "8f", 0, 0.4127, 0.0529]], "relaxed_in": "r²SCAN", "starting_structure": "a calculated one from the Alexandria database"}, "ground_state": {"method": "r²SCAN", "program": "dft", "energy_above_hull_meV_per_atom": 46, "magnetic_order": "none"}, "notes_on_the_results": {"notes": ["The plasma frequency is 2.46 eV along c, 2.35 along a and 1.75 along b, with a root mean square of 2.21. On their own k-mesh, these sums have 0.22 states per eV and atom at the Fermi level.", "The resistivity times λ is 42.8 × 10⁻¹⁶ Ω m² along c, 44.1 along a and 60.9 along b, with a harmonic mean of 48.0."]}, "run_times": {"this_property": ["r²SCAN single point with band energies (8 atoms, 300 k-points, bands at 88 k-points): 26 s on 4 vCPUs (Intel Xeon).", "r²SCAN single point with band energies, 9 runs (8 atoms, 300 k-points): from 9 s (bands at 320 k-points) to 59 s (bands at 2,106 k-points) on 16 vCPUs (Intel Xeon), summing to 3.5 min.", "BoltzTraP2, band interpolation and Boltzmann transport, 4 runs (8 atoms, 3 bands): from 3 s (88 irreducible k-points) to 10 s (1,463 irreducible k-points) on 4 vCPUs (Intel Xeon), summing to 21 s.", "BoltzTraP2, band interpolation and Boltzmann transport (8 atoms, 3 bands, 4,212 irreducible k-points): 51 s on 32 vCPUs (Intel Xeon).", "Together these used 86 vCPU-minutes."]}}